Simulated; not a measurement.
{"formula": "ScZr6In", "space_group": "P4/mmm", "property": "surface energy and work function", "of": {"face": "(1 0 1)", "terminations": ["half a plane of Zr, with ZrIn at 1.02 Å beneath it as cut", "half a plane of Zr, with ScZr at 1.02 Å beneath it as cut"]}, "method": {"name": "r²SCAN on a slab", "program": "dft", "known_error": "In our r²SCAN tests, work functions were 0.2 eV too low on average and up to 0.7 (37 faces of 16 crystals), and five elements' mean surface energies within 21% of measurement; compounds' are untested."}, "notes": ["The surface stress is rough: in our test on one face of a metal, it went from 0.8 to 1.9 N/m with the mesh and the thickness.", "The cut leaves half of one plane on each side, and a face that ends in a whole plane can have very different values.", "The cut breaks 21.9 Zr–Zr (3.18 to 3.21 Å), 13.2 Zr–In (3.18 Å) and 8.8 Sc–Zr (3.18 to 3.21 Å) bonds per nm², for the two new faces together.", "The slab's two sides differ, so its energy and stress are their means, and any pair of numbers is in the order of the terminations.", "The slab is bare and stoichiometric. A learned potential (PET-OMat) chose its cut and starting positions, from which r²SCAN relaxed it, with its middle held. A reconstruction may have been missed, and no other thickness was tried."], "structure": {"cell": {"a": 4.496, "c": 9.094}, "sites": [["Sc", "1a", 0, 0, 0], ["Zr", "1c", 0.5, 0.5, 0], ["Zr", "1d", 0.5, 0.5, 0.5], ["Zr", "4i", 0, 0.5, 0.2519], ["In", "1b", 0, 0, 0.5]], "relaxed_in": "r²SCAN", "starting_structure": "a calculated one from the Alexandria database", "slab": {"atoms": 24, "thickness_A": 12.1, "surface_cell": {"a": 4.5, "b": 10.14, "gamma": 90.0}}}, "values": {"mean_surface_energy_J_per_m2": 1.79, "work_function_eV": [3.44, 3.21], "mean_tensile_surface_stress_averaged_over_directions_N_per_m": 1.5, "outer_atoms_move_out_from_slab_middle_A": [{"Zr": -0.18}, {"Zr": -0.32}]}, "ground_state": {"method": "r²SCAN", "program": "dft", "energy_above_hull_meV_per_atom": 56, "magnetic_order": "none"}, "notes_on_the_results": {"notes": ["Another cut of this face gives 1.81 J/m², as the mean of its two sides.", "Another cut of this face gives 1.76 J/m², as the mean of its two sides.", "Another cut of this face gives 1.79 J/m²."]}, "run_times": {"this_property": ["The learned potential PET-OMat, first guess at the structure, which DFT may not use (8 atoms): 12 s on 4 vCPUs (AMD EPYC).", "The learned potential PET-OMat, screening and relaxations of candidate slabs, 3 runs (at most 112 atoms): from 24 s (1 face) to 2.7 min (13 faces) on 16 vCPUs (AMD EPYC), summing to 3.8 min.", "r²SCAN relaxation in a fixed cell, 6 runs (cell with vacuum): from 33 s (24 atoms, 36 k-points, 5 steps) to 2.0 min (24 atoms, 36 k-points, 6 steps) on 16 vCPUs, summing to 8.6 min.", "r²SCAN single point, 8 runs: from 10 s (8 atoms, 1,352 k-points) to 1.8 min (24 atoms, 78 k-points, cell with vacuum) on 16 vCPUs, summing to 8.4 min.", "r²SCAN single point, 2 runs (8 atoms): 52 s (1,170 k-points) and 85 s (1,326 k-points) on 4 vCPUs (Intel Xeon).", "Together these used 5.7 vCPU-hours.", "These runs were for 6 cuts of its faces together."]}}